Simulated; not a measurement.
{"formula": "Sc11Zn4In9", "space_group": "Cmmm", "property": "electric field gradients and quadrupole couplings", "method": {"name": "r²SCAN", "program": "dft", "known_error": "In our tests on 74 crystals, none a known magnet or with a U, 83 quadrupole couplings lay typically 10% from the measured ones, but small ones can be far off, and in four salts with nearly degenerate d orbitals Fe's Mössbauer splittings were mostly 1.6 to 3 times too large."}, "notes": ["The gradients are for atoms at rest. Vzz is the tensor's principal value of largest size. A coupling is the size of eQVzz/h, for the isotope's tabulated quadrupole moment Q (Stone, IAEA, INDC(NDS)-0833, 2021). A site's number counts its element's sites in the structure's order.", "Spin–orbit coupling is left out, which can move the gradients at and beside In. In our tests it moved some heavy elements' by next to nothing, and Bi's in Bi₂Se₃ by over half."], "caution": "Some of these results are doubtful; see the notes after them.", "values": {"sites": {"Sc1": {"Vzz_1e21_V_per_m2": -1.5, "asymmetry": 0.4, "isotope": "45Sc", "quadrupole_coupling_size_MHz": 7.97, "highest_NQR_line_MHz": 1.68}, "Sc2": {"Vzz_1e21_V_per_m2": 3.55, "asymmetry": 0.05, "isotope": "45Sc", "quadrupole_coupling_size_MHz": 18.9, "highest_NQR_line_MHz": 4.05}, "Sc3": {"Vzz_1e21_V_per_m2": 0.61, "asymmetry": 0.06, "isotope": "45Sc", "quadrupole_coupling_size_MHz": 3.27, "highest_NQR_line_MHz": 0.701}, "Sc4": {"Vzz_1e21_V_per_m2": 3.31, "asymmetry": 0.16, "isotope": "45Sc", "quadrupole_coupling_size_MHz": 17.6, "highest_NQR_line_MHz": 3.76}, "Sc5": {"Vzz_1e21_V_per_m2": 1.45, "asymmetry": 0.02, "isotope": "45Sc", "quadrupole_coupling_size_MHz": 7.7, "highest_NQR_line_MHz": 1.65}, "Zn": {"Vzz_1e21_V_per_m2": -0.93, "asymmetry": 0.7, "isotope": "67Zn", "quadrupole_coupling_size_MHz": 2.76, "highest_NQR_line_MHz": 0.766}, "In1": {"Vzz_1e21_V_per_m2": 2.06, "asymmetry": 0.36, "Vzz_axis": "along c (towards a neighbouring In)", "isotope": "115In", "quadrupole_coupling_size_MHz": 38.4, "highest_NQR_line_MHz": 6.33}, "In2": {"Vzz_1e21_V_per_m2": 6.12, "asymmetry": 0.04, "Vzz_axis": "along c", "isotope": "115In", "quadrupole_coupling_size_MHz": 114, "highest_NQR_line_MHz": 19.0}, "In3": {"Vzz_1e21_V_per_m2": -5.73, "asymmetry": 0.78, "isotope": "115In", "quadrupole_coupling_size_MHz": 107, "highest_NQR_line_MHz": 16.9}}}, "structure": {"cell": {"a": 14.028, "b": 21.179, "c": 3.392}, "sites": [["Sc", "2a", 0, 0, 0], ["Sc", "4g", 0.3076, 0, 0], ["Sc", "4i", 0, 0.16, 0], ["Sc", "4i", 0, 0.3732, 0], ["Sc", "8p", 0.2341, 0.1756, 0], ["Zn", "8q", 0.154, 0.3983, 0.5], ["In", "2c", 0.5, 0, 0.5], ["In", "8q", 0.1063, 0.2651, 0.5], ["In", "8q", 0.144, 0.0734, 0.5]], "relaxed_in": "r²SCAN", "starting_structure": "a calculated one from the Alexandria database"}, "ground_state": {"method": "r²SCAN", "program": "dft", "energy_above_hull_meV_per_atom": 25, "magnetic_order": "antiferromagnetic", "kind_of_order_is_decided_in_this_method": false}, "notes_on_the_results": {"notes": ["By Löwdin's projections, In1's p orbital along the axis of Vzz holds 0.82 electrons, and the two across it 1.02 each on average; In2's p orbital along the axis of Vzz holds 0.80 electrons, and the two across it 0.94 each on average; In3's p orbital along the axis of Vzz holds 0.98 electrons, and the two across it 0.85 each on average. These counts move charge from anions to cations, so they compare only between sites with like neighbours, and to about 0.03 electron. In our tests such counts followed large changes of a gradient, but not always those of about 10%.", "At Sc1, Sc2, Sc3, Sc4, Sc5 and Zn, a coarser mesh of k-points may change the gradient by up to a quarter, or by 0.04 × 10²¹ V/m² where it is small.", "The gradients are those of the magnetic state, whose order, uneven filling of the orbitals or slight distortion can give a site a gradient or an asymmetry that the structure's symmetry forbids. Where it makes a site's atoms differ, the largest is given. Vzz runs from +1.40 to +1.45 at Sc5 and from −0.93 to +0.77 at Zn. An NQR line leaves out the hyperfine field of that order, which would split it.", "The remaining notes are on the crystal's structure and ground state.", "The magnetic order is undecided, since the lowest states are too close to rank with confidence. DFT often gives a metal weak moments that the real one lacks, so this one's may not be real."]}, "run_times": {"this_property": ["r²SCAN single point with electric field gradients, 2 runs (48 atoms, spin-polarised): 5.2 min (60 k-points) and 12 min (120 k-points) on 16 vCPUs (Intel Xeon).", "r²SCAN single point (48 atoms, 96 k-points, spin-polarised): 5.3 min on 16 vCPUs (AMD EPYC).", "Together these used 6.0 vCPU-hours."]}}